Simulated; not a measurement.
{"formula": "Al4Sb3As", "space_group": "P-43m", "property": "Raman spectrum", "method": {"name": "harmonic modes at Γ, from force constants by displacements in r²SCAN+rVV10, and Born charges and Raman tensors by perturbation theory in r²SCAN, with Placzek's formula for a powder's areas at 532 nm and 300 K, off resonance", "program": "The DFT code, with our own scripts for the modes, their symmetries and their areas", "known_error": "In our tests on 40 insulators, half of 110 measured Raman lines were met within 1.4%, and nine in ten within 7%; the line of largest area was the one that is measured strongest in 8 of 10 crystals (whose spectra we took from memory), and no efficiency was set against a measured one."}, "notes": ["Strongest means of largest area. Widths aren't calculated, and a narrow line may stand taller.", "Only a few kinds of bond are examined in naming a mode's motion, so it may also stretch others.", "Polar modes are given at their transverse frequencies, with only the Raman area that is scattered within about 15 cm⁻¹ of those. Their longitudinal and oblique waves scatter at other frequencies, and are left out of the lines, the total and the shares.", "The values leave out spin–orbit coupling.", "The remaining notes are on the crystal's structure and ground state.", "Without spin–orbit coupling, a narrow gap in r²SCAN+rVV10 of a compound of Sb, Te, Hg or Tl can be too wide as well as too narrow.", "With spin–orbit coupling a gap in r²SCAN+rVV10 is usually too narrow, so it needn't be nearer the real one than the gap without."], "caution": "Some of these results are doubtful; see the notes after them.", "values": {"lines_allowed_by_symmetry": 6, "strongest_line_cm-1": 326, "strongest_line_percent_of_area": 65, "strongest_line_efficiency_1e-9_per_cm_per_sr": 1600, "total_efficiency_1e-9_per_cm_per_sr": 2400, "lines": [{"frequency_cm-1": 79, "symmetry": "T2", "area_percent_of_strongest": 4, "kinetic_energy_and_motion": "Sb 51%, As 28%, Al 21%"}, {"frequency_cm-1": 172, "symmetry": "T2", "area_percent_of_strongest": 1, "kinetic_energy_and_motion": "Sb 61%, As 38%"}, {"frequency_cm-1": 298, "symmetry": "T2", "area_percent_of_strongest": 1, "kinetic_energy_and_motion": "Al 78%; stretches Al–Sb and Al–As"}, {"frequency_cm-1": 326, "symmetry": "T2", "area_percent_of_strongest": 100, "kinetic_energy_and_motion": "Al 79%; stretches Al–Sb"}, {"frequency_cm-1": 348, "symmetry": "A1", "area_percent_of_strongest": 40, "kinetic_energy_and_motion": "Al 100%; stretches Al–As"}, {"frequency_cm-1": 359, "symmetry": "E", "area_percent_of_strongest": 7, "kinetic_energy_and_motion": "Al 100%; stretches Al–Sb"}], "optical_modes_by_where_symmetry_allows_them": {"Raman": "A1 + E", "Raman and infrared": "4T2", "neither Raman nor infrared": "2T1"}, "mean_electronic_permittivity": 9.79}, "structure": {"cell": {"a": 6.035}, "sites": [["Al", "4e", 0.2402, 0.2402, 0.2402], ["Sb", "3c", 0, 0.5, 0.5], ["As", "1a", 0, 0, 0]], "relaxed_in": "r²SCAN+rVV10", "starting_structure": "an ordered model of a disordered alloy, made by putting other elements into a structure from the Materials Project or the Crystallography Open Database and relaxing it with the learned potential PET-OMat"}, "ground_state": {"method": "r²SCAN+rVV10", "program": "dft", "energy_above_hull_meV_per_atom": 25, "magnetic_order": "none"}, "notes_on_the_results": {"notes": ["With a least direct gap of only 1.27 eV in r²SCAN+rVV10, the Raman strengths are rough, and in our test a gap of 1.2 eV gave ZnO the wrong strongest line. They grow fast as a gap narrows, so any error in the gap shows in them, and a laser of 2.33 eV that is near the real gap, or above it, gives other strengths, by resonance.", "A separate calculation of its harmonic spectrum, by frozen waves, found no imaginary mode at its own wavevectors."]}, "run_times": {"this_property": ["r²SCAN+rVV10 finite-difference Γ-point phonons with their ground state (8 atoms, 5×5×5 k-mesh): 23 s on 16 vCPUs (AMD EPYC).", "r²SCAN DFPT permittivity and Born charges with their ground state (8 atoms, 5×5×5 k-mesh, further k-points of its own for the field's response): 13 s on 16 vCPUs (AMD EPYC).", "r²SCAN DFPT Raman tensors and χ⁽²⁾ with their ground state (8 atoms, 4×4×4 k-mesh, 7×7×7 k-mesh for the density and further k-points of its own for the field's response): 71 s on 16 vCPUs (AMD EPYC).", "Together these used 29 vCPU-minutes."]}}